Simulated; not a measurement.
{"material": "amorphous Si₁O₁.₄₅N₀.₃₆ on InAs", "family": "amorphous insulators on silicon, germanium and other cubic channels", "design": {"channel": "InAs", "host": "Si", "guest": null, "share": 0.5, "nitrogen": 0.2}, "what": "one periodic stack of amorphous Si₁O₁.₄₅N₀.₃₆ and InAs(001), with two interfaces", "formula": "In48As40N26O101Si64", "method": "A stack is periodic, with two abrupt interfaces on InAs(001), and has no native oxide, interlayer, hydrogen or fixed charge. Both of the channel's faces end in In. The insulator has just enough extra anions to take the electrons of the faces' cut bonds. The insulator was melted and quenched between the faces by the learned potential PET-MAD, with every mass set to 25 u, under restraints that keep the channel whole, its back bonds free of anions, the anions apart and the film unpolarised. Then r²SCAN relaxed it for up to about eight steps at one k-point, with the channel's inner planes held, and lined up the two sides by the potentials at their atoms. The insulator's edges are medians over 6 cells of the glass alone, which PET-MAD quenched and r²SCAN relaxed. They are from PBE0 with 1/ε∞ of exact exchange, in one snapshot of PET-MAD's zero-point and 300 K vibrations. The channel's edges are HSE06's at r²SCAN's lattice, with the valence edge raised as spin–orbit coupling raises r²SCAN's. The code is our DFT code, but for the channel's lattice and spin–orbit shift and the glass's ε∞, which are VASP's.", "check_against_measurements": {"summary": "This method failed its check, against internal photoemission from one group on 12 channels and photoemission from seven groups on silicon. Between channels, a change in the insulator's conduction edge over the channel's valence edge was 0.68 eV off (root mean square), where 0.5 was allowed and predicting no change gives 0.70. A change of insulator was 0.69 eV off for electrons, against 0.64, and 0.87 for holes, against 0.92. Without silica, both were about twice as far off as predicting no change. Against internal photoemission, the conduction edges of insulators other than silica lay 0.5 eV too low on silicon, on average, and 0.5 eV too high on germanium. Barriers for holes were 0.7 eV too high on average, and Al₂O₃'s and HfO₂'s on silicon 0.9 to 2.3 eV too high. Nine of the alloy channels weren't compared, SiGe among them. The channel's gap, which the barrier for electrons subtracts, is unchecked, as are the density, the permittivity and the bonds.", "properties": {}}, "caveats": ["The potential feels no long-range field, and it sets where the ions near the interface end up, and so the interface's dipole. Melting eight pairs again in r²SCAN moved their mean barriers by up to 0.7 eV, and the standard errors leave that out.", "A stack has a gap if r²SCAN gives it over 0.3 eV at its one k-point. The others are averaged in, and the mean is unsound if they are the majority.", "By our own rule, a cell is partly crystallised if its cations' strongest Bragg peak is over half a perfect crystal's. Glassy ones have 0.15 to 0.4 of it, and some lie between.", "The hybrid's gaps of these glasses can miss those of real films by about 2 eV either way. Silica's is 9.9 eV against a measured 8.9 (Afanas'ev and Stesmans, 2000)."], "this_stack": {"electron_barrier_ev": 5.245, "hole_barrier_ev": 1.915, "r2scan_gap_at_one_k_point_ev": 0.104}, "mean_of_all_stacks": {"electron_barrier_ev": 4.679, "hole_barrier_ev": 2.483, "percent_with_a_gap": 50.0}, "partly_crystallised": false, "strongest_bragg_peak_of_the_cations": 0.191, "mean_atom_of_the_channel_faces": {"bonds_to_insulator_anions": 2.25, "bonds_to_insulator_cations": 0.25, "bonds_along_the_face": 0.0, "share_with_under_four_bonds": 0.062}, "largest_force_left_ev_angstrom": 0.122, "quench_ps": 13.8, "structure_from_learned_potential": {"lattice_angstrom": [[12.219, 0.0, 0.0], [0.0, 12.219, 0.0], [0.0, 0.0, 34.075]], "sites_fractional": [["In", 0.0014, 0.9913, 0.4534], ["In", 0.2851, 0.2828, 0.4433], ["In", 0.0476, 0.5113, 0.4407], ["In", 0.288, 0.7467, 0.4586], ["In", 0.5278, 0.0299, 0.4515], ["In", 0.7416, 0.2376, 0.4319], ["In", 0.4977, 0.5177, 0.449], ["In", 0.7736, 0.7331, 0.4366], ["As", 0.1512, 0.3793, 0.3952], ["As", 0.3964, 0.1366, 0.4037], ["As", 0.1437, 0.8737, 0.4113], ["As", 0.3831, 0.6363, 0.4009], ["As", 0.6245, 0.3931, 0.4038], ["As", 0.8898, 0.114, 0.4005], ["As", 0.6324, 0.8791, 0.4042], ["As", 0.9123, 0.6271, 0.3955], ["In", 0.0073, 0.2548, 0.3581], ["In", 0.2563, 0.0064, 0.3613], ["In", 0.0228, 0.7705, 0.3566], ["In", 0.2631, 0.5136, 0.3546], ["In", 0.5082, 0.2605, 0.3565], ["In", 0.7526, 0.9991, 0.357], ["In", 0.5084, 0.761, 0.3571], ["In", 0.7615, 0.5087, 0.3577], ["As", 0.125, 0.125, 0.3138], ["As", 0.375, 0.375, 0.3138], ["As", 0.125, 0.625, 0.3138], ["As", 0.375, 0.875, 0.3138], ["As", 0.625, 0.125, 0.3138], ["As", 0.875, 0.375, 0.3138], ["As", 0.625, 0.625, 0.3138], ["As", 0.875, 0.875, 0.3138], ["In", 0.0, 0.0, 0.2689], ["In", 0.25, 0.25, 0.2689], ["In", 0.0, 0.5, 0.2689], ["In", 0.25, 0.75, 0.2689], ["In", 0.5, 0.0, 0.2689], ["In", 0.75, 0.25, 0.2689], ["In", 0.5, 0.5, 0.2689], ["In", 0.75, 0.75, 0.2689], ["As", 0.125, 0.375, 0.2241], ["As", 0.375, 0.125, 0.2241], ["As", 0.125, 0.875, 0.2241], ["As", 0.375, 0.625, 0.2241], ["As", 0.625, 0.375, 0.2241], ["As", 0.875, 0.125, 0.2241], ["As", 0.625, 0.875, 0.2241], ["As", 0.875, 0.625, 0.2241], ["In", 0.0, 0.25, 0.1793], ["In", 0.25, 0.0, 0.1793], ["In", 0.0, 0.75, 0.1793], ["In", 0.25, 0.5, 0.1793], ["In", 0.5, 0.25, 0.1793], ["In", 0.75, 0.0, 0.1793], ["In", 0.5, 0.75, 0.1793], ["In", 0.75, 0.5, 0.1793], ["As", 0.125, 0.125, 0.1345], ["As", 0.375, 0.375, 0.1345], ["As", 0.125, 0.625, 0.1345], ["As", 0.375, 0.875, 0.1345], ["As", 0.625, 0.125, 0.1345], ["As", 0.875, 0.375, 0.1345], ["As", 0.625, 0.625, 0.1345], ["As", 0.875, 0.875, 0.1345], ["In", 0.9963, 0.0087, 0.0881], ["In", 0.247, 0.2452, 0.0855], ["In", 0.9853, 0.513, 0.0879], ["In", 0.2432, 0.7561, 0.0904], ["In", 0.4849, 0.0137, 0.0893], ["In", 0.7408, 0.2605, 0.0932], ["In", 0.4933, 0.5069, 0.0933], ["In", 0.7488, 0.7492, 0.0906], ["As", 0.1073, 0.3749, 0.0449], ["As", 0.384, 0.1279, 0.0324], ["As", 0.129, 0.883, 0.0403], ["As", 0.3722, 0.6313, 0.0476], ["As", 0.6189, 0.3874, 0.0505], ["As", 0.8733, 0.1552, 0.0472], ["As", 0.6063, 0.8761, 0.0486], ["As", 0.8703, 0.6456, 0.0423], ["In", 0.9651, 0.289, 0.9926], ["In", 0.2818, 0.9631, 0.9911], ["In", 0.0306, 0.7585, 0.9896], ["In", 0.2702, 0.4752, 0.0107], ["In", 0.4982, 0.304, 0.9938], ["In", 0.7543, 0.0009, 0.0208], ["In", 0.4976, 0.7485, 0.0], ["In", 0.7145, 0.5293, 0.0002], ["N", 0.6847, 0.6447, 0.7296], ["O", 0.769, 0.0136, 0.5148], ["N", 0.926, 0.8086, 0.8414], ["Si", 0.135, 0.9322, 0.5305], ["O", 0.9542, 0.4842, 0.8331], ["O", 0.6079, 0.4262, 0.7306], ["N", 0.592, 0.759, 0.5567], ["Si", 0.7801, 0.8879, 0.5041], ["N", 0.3024, 0.155, 0.6865], ["Si", 0.9132, 0.3297, 0.4974], ["O", 0.9668, 0.6934, 0.5833], ["Si", 0.9066, 0.5343, 0.9497], ["N", 0.317, 0.5543, 0.8209], ["N", 0.1714, 0.6901, 0.9481], ["O", 0.3978, 0.7136, 0.5913], ["Si", 0.6979, 0.7151, 0.9261], ["O", 0.4597, 0.9766, 0.6882], ["N", 0.9774, 0.1944, 0.9417], ["N", 0.7259, 0.2023, 0.5557], ["O", 0.2963, 0.1484, 0.7757], ["O", 0.5584, 0.805, 0.7694], ["Si", 0.8221, 0.4342, 0.6446], ["O", 0.2059, 0.4091, 0.5292], ["O", 0.9587, 0.0631, 0.7537], ["O", 0.9203, 0.1146, 0.6804], ["O", 0.7689, 0.3733, 0.6071], ["O", 0.1519, 0.0927, 0.6286], ["O", 0.5246, 0.2983, 0.9151], ["O", 0.1448, 0.719, 0.835], ["Si", 0.8926, 0.667, 0.6223], ["Si", 0.9466, 0.835, 0.7498], ["O", 0.2046, 0.2864, 0.7422], ["Si", 0.1916, 0.6114, 0.6997], ["O", 0.5515, 0.5102, 0.9042], ["Si", 0.3836, 0.9121, 0.5162], ["Si", 0.1048, 0.5732, 0.94], ["O", 0.1819, 0.2049, 0.5522], ["Si", 0.269, 0.5002, 0.5032], ["O", 0.8199, 0.2332, 0.4874], ["Si", 0.4371, 0.8245, 0.7879], ["Si", 0.0448, 0.8096, 0.6727], ["O", 0.0132, 0.5807, 0.9778], ["O", 0.4652, 0.8186, 0.8336], ["O", 0.4271, 0.2907, 0.7371], ["Si", 0.9471, 0.2282, 0.6568], ["O", 0.1007, 0.1289, 0.8792], ["Si", 0.5727, 0.2195, 0.6482], ["O", 0.9389, 0.7371, 0.6571], ["Si", 0.2402, 0.6424, 0.8531], ["N", 0.3219, 0.3707, 0.8892], ["Si", 0.0368, 0.4684, 0.8701], ["O", 0.8679, 0.4239, 0.9723], ["N", 0.8599, 0.2376, 0.7862], ["O", 0.5328, 0.8535, 0.6279], ["Si", 0.5562, 0.7447, 0.5056], ["N", 0.6745, 0.2071, 0.8423], ["Si", 0.9429, 0.1359, 0.7926], ["O", 0.4016, 0.1498, 0.9029], ["O", 0.8737, 0.9296, 0.9897], ["Si", 0.4325, 0.6257, 0.6993], ["O", 0.7404, 0.166, 0.9266], ["O", 0.5268, 0.3322, 0.6283], ["Si", 0.0756, 0.2323, 0.9084], ["Si", 0.1839, 0.2436, 0.7875], ["Si", 0.8057, 0.6347, 0.7576], ["O", 0.6447, 0.1427, 0.4755], ["O", 0.0529, 0.8352, 0.7798], ["O", 0.8432, 0.8915, 0.772], ["N", 0.5513, 0.7329, 0.9035], ["O", 0.7508, 0.6044, 0.5449], ["N", 0.0695, 0.0389, 0.509], ["Si", 0.6051, 0.762, 0.7276], ["O", 0.7582, 0.6851, 0.8842], ["O", 0.1855, 0.469, 0.9491], ["Si", 0.9563, 0.7419, 0.5406], ["O", 0.6698, 0.8189, 0.4905], ["O", 0.3422, 0.7352, 0.7786], ["Si", 0.221, 0.3241, 0.5667], ["O", 0.9386, 0.6424, 0.5097], ["O", 0.3128, 0.6307, 0.6798], ["O", 0.8619, 0.4353, 0.5205], ["O", 0.891, 0.3444, 0.6698], ["N", 0.4528, 0.286, 0.8361], ["O", 0.7374, 0.8594, 0.8359], ["Si", 0.4179, 0.3872, 0.6121], ["O", 0.0764, 0.1787, 0.7993], ["O", 0.8007, 0.6129, 0.9489], ["Si", 0.9899, 0.0348, 0.7098], ["O", 0.4247, 0.9062, 0.5617], ["Si", 0.0584, 0.8173, 0.8273], ["O", 0.3341, 0.5855, 0.5319], ["O", 0.3913, 0.6167, 0.9473], ["O", 0.2135, 0.5805, 0.746], ["O", 0.1827, 0.2597, 0.9356], ["O", 0.9609, 0.8044, 0.9379], ["Si", 0.7207, 0.716, 0.5671], ["Si", 0.8402, 0.5004, 0.8081], ["O", 0.2485, 0.8856, 0.5075], ["Si", 0.2689, 0.4337, 0.8469], ["O", 0.6461, 0.8637, 0.6987], ["O", 0.3277, 0.4113, 0.6467], ["O", 0.6906, 0.1866, 0.6322], ["O", 0.443, 0.9282, 0.8966], ["N", 0.6099, 0.6494, 0.9658], ["Si", 0.3008, 0.7169, 0.9364], ["Si", 0.8513, 0.9166, 0.8192], ["O", 0.3775, 0.941, 0.7777], ["O", 0.5878, 0.2342, 0.6949], ["O", 0.479, 0.1301, 0.6375], ["O", 0.8675, 0.8682, 0.4692], ["O", 0.8987, 0.2065, 0.6126], ["Si", 0.3615, 0.03, 0.8904], ["O", 0.169, 0.2051, 0.4739], ["O", 0.2429, 0.9975, 0.9127], ["N", 0.9816, 0.8955, 0.7066], ["Si", 0.1885, 0.9654, 0.62], ["O", 0.4476, 0.5034, 0.591], ["O", 0.1179, 0.0683, 0.7052], ["O", 0.4229, 0.5705, 0.7435], ["N", 0.3537, 0.3673, 0.9738], ["Si", 0.1627, 0.1478, 0.6712], ["O", 0.7322, 0.4919, 0.6723], ["N", 0.485, 0.7521, 0.7002], ["O", 0.6271, 0.405, 0.9661], ["O", 0.3189, 0.9793, 0.6333], ["Si", 0.7719, 0.2393, 0.5987], ["N", 0.1696, 0.5217, 0.8677], ["O", 0.7518, 0.4063, 0.8169], ["O", 0.8524, 0.5082, 0.7594], ["O", 0.7673, 0.7121, 0.6108], ["Si", 0.173, 0.0219, 0.8701], ["O", 0.2429, 0.5672, 0.6024], ["O", 0.1883, 0.578, 0.4761], ["O", 0.1452, 0.5126, 0.6707], ["O", 0.7727, 0.5811, 0.4676], ["Si", 0.3683, 0.0531, 0.8029], ["Si", 0.3882, 0.0605, 0.6612], ["O", 0.1854, 0.9596, 0.572], ["O", 0.8239, 0.8064, 0.5424], ["O", 0.0785, 0.2505, 0.6661], ["Si", 0.2668, 0.3646, 0.9357], ["O", 0.1083, 0.9241, 0.8503], ["Si", 0.5157, 0.6182, 0.9286], ["O", 0.4941, 0.0884, 0.8087], ["O", 0.0539, 0.3388, 0.8804], ["O", 0.1144, 0.7161, 0.6979], ["Si", 0.4261, 0.274, 0.8827], ["Si", 0.5262, 0.8668, 0.6757], ["O", 0.0029, 0.2594, 0.5209], ["Si", 0.4505, 0.8003, 0.8795], ["Si", 0.3178, 0.222, 0.7301], ["Si", 0.6101, 0.399, 0.9194], ["N", 0.1176, 0.8675, 0.6389], ["O", 0.7421, 0.835, 0.9394], ["N", 0.9938, 0.5362, 0.9107], ["Si", 0.563, 0.3023, 0.7346], ["N", 0.4365, 0.8027, 0.4915], ["O", 0.9012, 0.7123, 0.7405], ["O", 0.9042, 0.0372, 0.8244], ["N", 0.6188, 0.2544, 0.7758], ["O", 0.1543, 0.3771, 0.6037], ["O", 0.8683, 0.2011, 0.8763], ["Si", 0.7405, 0.2765, 0.802], ["O", 0.35, 0.3168, 0.579], ["N", 0.7928, 0.6374, 0.8089], ["Si", 0.5512, 0.2098, 0.8174], ["O", 0.4199, 0.0259, 0.4972], ["O", 0.2188, 0.34, 0.817], ["O", 0.9513, 0.3771, 0.4559], ["O", 0.3562, 0.4312, 0.4747], ["Si", 0.8278, 0.5599, 0.5091], ["N", 0.3229, 0.7269, 0.8857], ["O", 0.5636, 0.6233, 0.4889], ["Si", 0.8009, 0.7385, 0.8438], ["Si", 0.8712, 0.1314, 0.918], ["Si", 0.3558, 0.5938, 0.5796], ["Si", 0.1068, 0.1758, 0.5138], ["Si", 0.3231, 0.6034, 0.7733], ["Si", 0.8646, 0.8909, 0.9443], ["Si", 0.7331, 0.1474, 0.5138], ["N", 0.2964, 0.0418, 0.8454], ["Si", 0.7398, 0.2377, 0.8839], ["O", 0.049, 0.8268, 0.528], ["Si", 0.4863, 0.811, 0.5865], ["O", 0.3536, 0.8178, 0.9649], ["O", 0.5282, 0.5543, 0.6781], ["O", 0.8767, 0.999, 0.9162], ["O", 0.8952, 0.537, 0.6286], ["Si", 0.6402, 0.5279, 0.7029], ["O", 0.721, 0.3666, 0.8965], ["Si", 0.2116, 0.4675, 0.633]]}, "structure_after_r2scan": {"lattice_angstrom": [[12.219, 0.0, 0.0], [0.0, 12.219, 0.0], [0.0, 0.0, 34.075]], "sites_fractional": [["In", 0.9954, 0.978, 0.4554], ["In", 0.275, 0.2717, 0.4458], ["In", 0.0402, 0.5025, 0.4438], ["In", 0.2816, 0.733, 0.4612], ["In", 0.5212, 0.0185, 0.4534], ["In", 0.7366, 0.2258, 0.4334], ["In", 0.4932, 0.5044, 0.4508], ["In", 0.767, 0.7206, 0.4386], ["As", 0.1472, 0.3745, 0.3969], ["As", 0.3917, 0.1302, 0.4053], ["As", 0.1414, 0.8652, 0.4125], ["As", 0.3811, 0.6287, 0.4026], ["As", 0.6228, 0.384, 0.4048], ["As", 0.8877, 0.1059, 0.4019], ["As", 0.6295, 0.8718, 0.406], ["As", 0.9098, 0.62, 0.397], ["In", 0.0035, 0.251, 0.3595], ["In", 0.2518, 0.0013, 0.3626], ["In", 0.0186, 0.7661, 0.3579], ["In", 0.2595, 0.5097, 0.356], ["In", 0.5032, 0.2555, 0.3576], ["In", 0.7485, 0.9943, 0.358], ["In", 0.5039, 0.7563, 0.3585], ["In", 0.758, 0.5043, 0.3589], ["As", 0.125, 0.125, 0.3138], ["As", 0.375, 0.375, 0.3138], ["As", 0.125, 0.625, 0.3138], ["As", 0.375, 0.875, 0.3138], ["As", 0.625, 0.125, 0.3138], ["As", 0.875, 0.375, 0.3138], ["As", 0.625, 0.625, 0.3138], ["As", 0.875, 0.875, 0.3138], ["In", 0.0, 0.0, 0.2689], ["In", 0.25, 0.25, 0.2689], ["In", 0.0, 0.5, 0.2689], ["In", 0.25, 0.75, 0.2689], ["In", 0.5, 0.0, 0.2689], ["In", 0.75, 0.25, 0.2689], ["In", 0.5, 0.5, 0.2689], ["In", 0.75, 0.75, 0.2689], ["As", 0.125, 0.375, 0.2241], ["As", 0.375, 0.125, 0.2241], ["As", 0.125, 0.875, 0.2241], ["As", 0.375, 0.625, 0.2241], ["As", 0.625, 0.375, 0.2241], ["As", 0.875, 0.125, 0.2241], ["As", 0.625, 0.875, 0.2241], ["As", 0.875, 0.625, 0.2241], ["In", 0.0, 0.25, 0.1793], ["In", 0.25, 0.0, 0.1793], ["In", 0.0, 0.75, 0.1793], ["In", 0.25, 0.5, 0.1793], ["In", 0.5, 0.25, 0.1793], ["In", 0.75, 0.0, 0.1793], ["In", 0.5, 0.75, 0.1793], ["In", 0.75, 0.5, 0.1793], ["As", 0.125, 0.125, 0.1345], ["As", 0.375, 0.375, 0.1345], ["As", 0.125, 0.625, 0.1345], ["As", 0.375, 0.875, 0.1345], ["As", 0.625, 0.125, 0.1345], ["As", 0.875, 0.375, 0.1345], ["As", 0.625, 0.625, 0.1345], ["As", 0.875, 0.875, 0.1345], ["In", 0.9995, 0.0029, 0.0875], ["In", 0.2462, 0.2436, 0.0841], ["In", 0.9875, 0.5089, 0.0879], ["In", 0.2428, 0.7566, 0.0894], ["In", 0.4844, 0.0115, 0.0882], ["In", 0.7428, 0.258, 0.0932], ["In", 0.4933, 0.5062, 0.0932], ["In", 0.7484, 0.7496, 0.0896], ["As", 0.1045, 0.37, 0.0441], ["As", 0.3743, 0.1164, 0.0315], ["As", 0.1226, 0.8744, 0.0387], ["As", 0.3693, 0.6267, 0.0478], ["As", 0.6094, 0.374, 0.0519], ["As", 0.8723, 0.1461, 0.048], ["As", 0.6011, 0.8702, 0.0472], ["As", 0.8631, 0.6326, 0.0429], ["In", 0.9613, 0.2752, 0.9932], ["In", 0.2654, 0.9514, 0.9844], ["In", 0.021, 0.7357, 0.9923], ["In", 0.2669, 0.4742, 0.0087], ["In", 0.4869, 0.2853, 0.9946], ["In", 0.7481, 0.9975, 0.0197], ["In", 0.492, 0.7409, 0.9986], ["In", 0.7027, 0.5102, 0.0012], ["N", 0.6737, 0.6219, 0.7321], ["O", 0.7656, 0.9995, 0.5151], ["N", 0.9132, 0.785, 0.8438], ["Si", 0.1272, 0.9156, 0.5328], ["O", 0.9413, 0.4579, 0.8352], ["O", 0.5966, 0.4038, 0.7346], ["N", 0.584, 0.7449, 0.5583], ["Si", 0.7747, 0.873, 0.5056], ["N", 0.292, 0.1326, 0.689], ["Si", 0.9075, 0.3157, 0.4992], ["O", 0.9565, 0.6738, 0.5851], ["Si", 0.895, 0.5138, 0.9513], ["N", 0.303, 0.5297, 0.8224], ["N", 0.1624, 0.6652, 0.9521], ["O", 0.3882, 0.7, 0.5929], ["Si", 0.687, 0.6942, 0.9283], ["O", 0.4491, 0.9546, 0.691], ["N", 0.9681, 0.1713, 0.9445], ["N", 0.7207, 0.1868, 0.557], ["O", 0.2845, 0.1244, 0.7785], ["O", 0.5449, 0.7808, 0.7711], ["Si", 0.812, 0.4134, 0.6474], ["O", 0.1957, 0.3948, 0.5285], ["O", 0.9465, 0.0403, 0.7558], ["O", 0.9112, 0.0944, 0.6827], ["O", 0.758, 0.3528, 0.61], ["O", 0.1427, 0.0719, 0.6308], ["O", 0.5118, 0.277, 0.9174], ["O", 0.132, 0.6954, 0.8371], ["Si", 0.8825, 0.6471, 0.6242], ["Si", 0.9357, 0.8127, 0.7519], ["O", 0.1941, 0.2632, 0.7448], ["Si", 0.1808, 0.5889, 0.7011], ["O", 0.541, 0.4891, 0.9062], ["Si", 0.3759, 0.8979, 0.5177], ["Si", 0.0925, 0.5509, 0.9413], ["O", 0.1791, 0.1899, 0.5515], ["Si", 0.2635, 0.4876, 0.5049], ["O", 0.8162, 0.2183, 0.4883], ["Si", 0.4241, 0.8012, 0.7896], ["Si", 0.0349, 0.7883, 0.6745], ["O", 0.0011, 0.5588, 0.9793], ["O", 0.4525, 0.7979, 0.8354], ["O", 0.417, 0.2651, 0.7409], ["Si", 0.9383, 0.2078, 0.659], ["O", 0.0906, 0.105, 0.8825], ["Si", 0.5615, 0.1988, 0.6495], ["O", 0.9289, 0.715, 0.6594], ["Si", 0.2273, 0.6182, 0.8545], ["N", 0.3099, 0.3479, 0.8912], ["Si", 0.0245, 0.445, 0.872], ["O", 0.8559, 0.4038, 0.9742], ["N", 0.8513, 0.2161, 0.7904], ["O", 0.5249, 0.8371, 0.6298], ["Si", 0.5495, 0.7314, 0.5074], ["N", 0.6627, 0.1825, 0.8452], ["Si", 0.9318, 0.1117, 0.7949], ["O", 0.3903, 0.1274, 0.9054], ["O", 0.8643, 0.9117, 0.9919], ["Si", 0.4223, 0.6026, 0.7011], ["O", 0.7304, 0.1422, 0.93], ["O", 0.5161, 0.3099, 0.6283], ["Si", 0.0661, 0.2094, 0.9112], ["Si", 0.1723, 0.2189, 0.7897], ["Si", 0.7951, 0.6116, 0.76], ["O", 0.6399, 0.1301, 0.4768], ["O", 0.0407, 0.8158, 0.7827], ["O", 0.8311, 0.8681, 0.774], ["N", 0.5377, 0.7126, 0.9062], ["O", 0.7425, 0.5903, 0.5455], ["N", 0.0621, 0.0229, 0.5111], ["Si", 0.5945, 0.7396, 0.7294], ["O", 0.745, 0.6636, 0.8864], ["O", 0.1719, 0.4461, 0.9505], ["Si", 0.9483, 0.7251, 0.5427], ["O", 0.6634, 0.806, 0.492], ["O", 0.329, 0.7116, 0.7812], ["Si", 0.2132, 0.3104, 0.5664], ["O", 0.9317, 0.6266, 0.5111], ["O", 0.3026, 0.6074, 0.6817], ["O", 0.8533, 0.4202, 0.522], ["O", 0.8825, 0.324, 0.6721], ["N", 0.4416, 0.2625, 0.8381], ["O", 0.725, 0.8359, 0.8379], ["Si", 0.4097, 0.371, 0.6131], ["O", 0.0663, 0.1524, 0.802], ["O", 0.7894, 0.5927, 0.9512], ["Si", 0.9792, 0.0127, 0.7119], ["O", 0.4184, 0.8926, 0.563], ["Si", 0.0457, 0.7939, 0.8299], ["O", 0.3294, 0.5686, 0.5345], ["O", 0.3799, 0.5939, 0.9495], ["O", 0.2019, 0.557, 0.7475], ["O", 0.1731, 0.2364, 0.9388], ["O", 0.9514, 0.7827, 0.9408], ["Si", 0.712, 0.7, 0.5687], ["Si", 0.8274, 0.4752, 0.81], ["O", 0.2407, 0.8705, 0.5092], ["Si", 0.2569, 0.41, 0.8488], ["O", 0.6355, 0.843, 0.7014], ["O", 0.3175, 0.3902, 0.6474], ["O", 0.6791, 0.1648, 0.6333], ["O", 0.4324, 0.9061, 0.8986], ["N", 0.5989, 0.6302, 0.9677], ["Si", 0.2898, 0.6944, 0.9379], ["Si", 0.8387, 0.8927, 0.821], ["O", 0.3636, 0.9175, 0.7795], ["O", 0.5755, 0.2172, 0.696], ["O", 0.4686, 0.1078, 0.6398], ["O", 0.8623, 0.8524, 0.4708], ["O", 0.8892, 0.1862, 0.6149], ["Si", 0.3521, 0.0081, 0.8919], ["O", 0.1558, 0.1874, 0.4731], ["O", 0.2339, 0.9752, 0.9159], ["N", 0.9712, 0.8733, 0.7089], ["Si", 0.1782, 0.9442, 0.6223], ["O", 0.4416, 0.4906, 0.5949], ["O", 0.1073, 0.0468, 0.7075], ["O", 0.412, 0.5491, 0.7455], ["N", 0.3424, 0.3513, 0.976], ["Si", 0.1525, 0.1261, 0.6735], ["O", 0.7222, 0.4672, 0.676], ["N", 0.4761, 0.7286, 0.7011], ["O", 0.6147, 0.3848, 0.9676], ["O", 0.3084, 0.9568, 0.636], ["Si", 0.7627, 0.2197, 0.6009], ["N", 0.1571, 0.4982, 0.8699], ["O", 0.7377, 0.3825, 0.8191], ["O", 0.8407, 0.4848, 0.7616], ["O", 0.7578, 0.6937, 0.6124], ["Si", 0.1611, 0.998, 0.8724], ["O", 0.2349, 0.5496, 0.6041], ["O", 0.185, 0.5689, 0.478], ["O", 0.1348, 0.4908, 0.6717], ["O", 0.7676, 0.5666, 0.4682], ["Si", 0.3559, 0.0285, 0.8051], ["Si", 0.378, 0.0382, 0.6636], ["O", 0.1783, 0.9404, 0.5742], ["O", 0.8167, 0.791, 0.5441], ["O", 0.0699, 0.23, 0.668], ["Si", 0.2554, 0.343, 0.9377], ["O", 0.0954, 0.8988, 0.8546], ["Si", 0.5044, 0.5966, 0.9305], ["O", 0.4811, 0.0635, 0.8121], ["O", 0.0426, 0.3163, 0.8839], ["O", 0.105, 0.6947, 0.6996], ["Si", 0.4143, 0.2518, 0.8844], ["Si", 0.5165, 0.8458, 0.6778], ["O", 0.9972, 0.2453, 0.5225], ["Si", 0.4376, 0.7779, 0.881], ["Si", 0.3073, 0.1986, 0.7327], ["Si", 0.5987, 0.3768, 0.9208], ["N", 0.1044, 0.8475, 0.6402], ["O", 0.7323, 0.8134, 0.9424], ["N", 0.9811, 0.515, 0.9122], ["Si", 0.5528, 0.2792, 0.7372], ["N", 0.4298, 0.7888, 0.493], ["O", 0.8918, 0.6889, 0.7437], ["O", 0.8924, 0.0128, 0.8266], ["N", 0.6088, 0.2268, 0.7779], ["O", 0.1447, 0.3599, 0.6036], ["O", 0.857, 0.1779, 0.8793], ["Si", 0.7294, 0.2518, 0.8047], ["O", 0.3427, 0.3077, 0.5778], ["N", 0.7812, 0.6126, 0.8113], ["Si", 0.5401, 0.185, 0.8197], ["O", 0.41, 0.0116, 0.4977], ["O", 0.2058, 0.3142, 0.82], ["O", 0.9468, 0.3654, 0.4579], ["O", 0.35, 0.4197, 0.4759], ["Si", 0.8201, 0.5449, 0.5103], ["N", 0.3107, 0.7029, 0.8873], ["O", 0.5587, 0.6109, 0.49], ["Si", 0.7884, 0.7151, 0.8457], ["Si", 0.8613, 0.109, 0.9208], ["Si", 0.3487, 0.5786, 0.5823], ["Si", 0.0992, 0.1598, 0.5146], ["Si", 0.3111, 0.58, 0.7748], ["Si", 0.855, 0.8694, 0.9468], ["Si", 0.7292, 0.1328, 0.5149], ["N", 0.2839, 0.0172, 0.8479], ["Si", 0.728, 0.2126, 0.8866], ["O", 0.041, 0.81, 0.5299], ["Si", 0.478, 0.7964, 0.5882], ["O", 0.3419, 0.7973, 0.9654], ["O", 0.5177, 0.5287, 0.6808], ["O", 0.8676, 0.9769, 0.9185], ["O", 0.8827, 0.5173, 0.6309], ["Si", 0.6292, 0.5041, 0.7061], ["O", 0.7103, 0.3419, 0.8992], ["Si", 0.2022, 0.4481, 0.6338]]}, "definitions": "The barrier for holes is the channel's valence edge less the insulator's, and that for electrons is the insulator's conduction edge less the channel's. By our own rule, the glass's valence edge passes over one filled level for every 20 anions, which in oxides usually puts it 0.2 to 0.7 eV under the highest, and with nitrogen can put it further. Its conduction edge passes over up to as many empty levels that are spread over fewer than ten atoms.", "run_times": ["r²SCAN and HSE06 on the channel's crystal in our DFT code (8 atoms): 52 s on 16 vCPUs (AMD EPYC).", "melt, quench and vibrations of the glass with PET-MAD, 6 runs (121 atoms): 1,526 to 1,768 s each on 4 vCPUs (Intel Xeon).", "r²SCAN relaxation of the glass in our DFT code, 6 runs (121 atoms): 119 to 493 s each on 16 vCPUs (AMD EPYC, Intel Xeon).", "levels of the glass in our DFT code, once with HSE06 and twice with dielectric-dependent PBE0, 6 runs (121 atoms): 172 to 542 s each on 16 vCPUs (AMD EPYC, Intel Xeon).", "melt and quench of the insulator on the channel with PET-MAD, 10 runs (279 atoms): 691 to 1,629 s each on 16 vCPUs (AMD EPYC, Intel Xeon).", "r²SCAN relaxation of the stack in our DFT code, 10 runs (279 atoms): 286 to 917 s each on 16 vCPUs (AMD EPYC, Intel Xeon)."]}